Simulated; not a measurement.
{"formula": "Bi4Ge3O12", "space_group": "I-43d", "property": "the elastic constants, and the bulk, shear and Young's moduli, in a hybrid", "method": {"name": "small strains in a hybrid, starting from the crystal as relaxed in PBE0", "program": "dft", "run_in": "PBE0", "as_run": ["The DFT code strained the relaxed crystal in PBE0. Its stresses are corrected for a coarse k-mesh by runs of r²SCAN."], "in_general": "The crystal is strained slightly along each independent direction, in the hybrid that relaxed it and its own magnetic order. Each cell's atoms are relaxed on a coarse k-mesh, and r²SCAN's change of stress on a fine one corrects for that, except in a magnetic or correlated insulator, or where a strain nearly closes r²SCAN's gap. The moduli are Hill's means at 0 K. The DFT code relaxes the crystal and each strained cell's atoms, and gives the stresses. Our own scripts combine them and fit the constants."}, "notes": ["The DFT code strained the relaxed crystal in PBE0. Its stresses are corrected for a coarse k-mesh by runs of r²SCAN."], "values": {"bulk_modulus_in_GPa": 49, "shear_modulus_in_GPa": 44, "Young's_modulus_in_GPa": 102}, "structure": {"cell": {"a": 10.601}, "sites": [["Bi", "16c", 0.0898, 0.0898, 0.0898], ["Ge", "12a", 0.375, 0, 0.25], ["O", "48e", 0.0384, 0.1225, 0.6807]], "relaxed_in": "PBE0", "starting_structure": "a measured one from the Crystallography Open Database"}, "notes_on_the_results": {"notes": ["Elastic constants in GPa (atoms relaxed under strains of about 1%): C₁₁ = 109, C₁₂ = 19.6, C₄₄ = 43.4.", "A polycrystal, by Hill's mean: bulk modulus 49.5 GPa, shear modulus 44.0 GPa, Young's modulus 102 GPa, Poisson's ratio 0.16.", "Held at the hybrid's lattice and not its own, and with its atoms relaxed, r²SCAN gives a bulk modulus of 51.1 GPa and a shear modulus of 43.7 GPa."]}, "run_times": {"this_calculation": ["r²SCAN relaxation in a fixed cell for the elastic constants, 3 runs (38 atoms, 32 k-points): from 42 s (5 steps) to 2.9 min (6 steps) on 16 vCPUs, summing to 5.5 min.", "PBE0 relaxation in a fixed cell for the elastic constants, 2 runs (38 atoms, 2×2×2 k-mesh): 6.0 min (5 steps) and 8.6 min (6 steps) on 16 vCPUs (AMD EPYC).", "r²SCAN single point for the elastic constants, 4 runs (38 atoms): from 21 s (2×2×2 k-mesh) to 61 s (32 k-points) on 4 vCPUs (Intel Xeon), summing to 2.7 min.", "Together these used 5.5 vCPU-hours."]}}